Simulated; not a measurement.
{"formula": "LiYbAs", "space_group": "Pnma", "property": "surface energy and work function", "of": {"face": "(1 0 1)", "termination": "Li, with As at 0.25 Å beneath it as cut"}, "method": {"name": "r²SCAN on a slab", "program": "dft", "known_error": "In our r²SCAN tests, work functions were 0.2 eV too low on average and up to 0.7 (37 faces of 16 crystals), and five elements' mean surface energies within 21% of measurement; compounds' are untested."}, "notes": ["The surface stress is rough: in our test on one face of a metal, it went from 0.8 to 1.9 N/m with the mesh and the thickness.", "The cut breaks 13.3 Li–As (2.72 to 2.73 Å), 13.3 Li–Yb (3.08 Å) and 8.9 Yb–As (3.06 Å) bonds per nm², for the two new faces together.", "The slab is bare and stoichiometric. A learned potential (PET-OMat) chose its cut and starting positions, from which r²SCAN relaxed it. A reconstruction may have been missed, and no other thickness was tried.", "The values leave out spin–orbit coupling.", "The remaining notes are on the crystal's structure and ground state.", "A real form can lie above another if it is made at high pressure or temperature. DFT can also misrank two forms, as r²SCAN puts rutile above anatase, and hcp Co above bcc.", "r²SCAN binds trivalent Yb too weakly, by about 0.6 eV for each Yb atom beyond its usual error, and divalent YbCl₂ by 0.4, in our tests against measurement."], "caution": "Some of these results are doubtful; see the notes after them.", "values": {"surface_energy_J_per_m2": 0.88, "work_function_eV": 2.85, "tensile_surface_stress_averaged_over_directions_N_per_m": 1.2, "outer_atoms_move_out_from_slab_middle_A": {"Li": -0.02}}, "structure": {"cell": {"a": 7.106, "b": 4.242, "c": 7.906}, "sites": [["Li", "4c", 0.1469, 0.25, 0.0662], ["Yb", "4c", 0.0192, 0.25, 0.6943], ["As", "4c", 0.2651, 0.25, 0.3937]], "relaxed_in": "r²SCAN", "starting_structure": "a calculated one from the Materials Project", "slab": {"atoms": 36, "thickness_A": 15.9, "surface_cell": {"a": 4.24, "b": 10.63, "gamma": 90.0}}}, "ground_state": {"method": "r²SCAN", "program": "dft", "energy_above_hull_meV_per_atom": 9, "magnetic_order": "none"}, "notes_on_the_results": {"notes": ["Relaxing moves Li atoms by up to 1.4 Å, so the values are of a face that has rearranged, and may no longer end as it was cut.", "The remaining notes are on the crystal's structure and ground state.", "The crystal lies 9 meV per atom above another structure of this formula, one from our own calculations in space group P-62m.", "r²SCAN puts ytterbium's filled 4f states too high, which often closes a gap. In that functional the crystal's electrons nearly fill whole bands, so the real one may well be a semiconductor.", "Spin–orbit coupling takes the ground state's density of states at the Fermi level from 0.19 to 3.85 per eV per atom. So large a change may come from a sharp peak, and is then unreliable."]}, "run_times": {"this_property": ["The learned potential PET-OMat, first guess at the structure, which DFT may not use (12 atoms): 10 s on 4 vCPUs (AMD EPYC).", "The learned potential PET-OMat, screening and relaxations of candidate slabs, 3 runs (at most 112 atoms): from 55 s (1 face) to 4.5 min (13 faces) on 16 vCPUs (AMD EPYC), summing to 6.5 min.", "r²SCAN relaxation in a fixed cell, 5 runs (cell with vacuum): from 40 s (24 atoms, 45 k-points, 5 steps) to 4.7 min (48 atoms, 27 k-points, 6 steps) on 16 vCPUs (Intel Xeon), summing to 10 min.", "r²SCAN single point, 9 runs: from 20 s (12 atoms, 910 k-points) to 4.4 min (36 atoms, 78 k-points, cell with vacuum) on 16 vCPUs, summing to 13 min.", "Together these used 7.8 vCPU-hours.", "These runs were for 5 cuts of its faces together."]}}